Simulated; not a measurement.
{"formula": "Ti2Ta4Si3C3", "space_group": "C2/c", "property": "relaxed structure and formation energy", "method": {"name": "r²SCAN", "program": "dft", "known_error": "On alloys and other crystals with few anions or none in our tests, it missed measured formation enthalpies by 0.05 eV per atom and volumes by 1.5% on average. Its competing phases and elements may have used any of our builds. Put on one zero, their energies agreed within 0.13 meV per atom in nine of ten, but about one magnetic run in fifty ended in another state."}, "notes": ["A learned potential took the relaxation's first steps, and DFT finished it. No distortion of lower symmetry was looked for, except any that an order of spins or orbitals brings, so the crystal may be unstable against one.", "The values with spin–orbit coupling rest on a further run, with no atom moved. All the others leave it out.", "The hull is built from a list of measured and predicted phases of these elements, in the same method. Most of those were relaxed by a learned potential and then loosely by DFT, which in a few left the potential's cell as it was.", "In our tests the cohesive energies of 22 transition metals missed by 0.4 eV per atom on average, and a compound carries its elements' errors in proportion.", "The states at the Fermi level are averaged over about 0.1 eV.", "A label such as Ta1 counts that element's sites, in the structure's order.", "The formation energy is relative to ω-Ti (lower in r²SCAN than its usual form), bcc Ta, diamond Si and graphite.", "Our list of phases has no other structure of this formula, so none was compared."], "values": {"formation_energy_eV_per_atom": -0.688, "energy_above_hull_meV_per_atom": 77, "cohesive_energy_eV_per_atom": 7.19, "band_gap_eV": 0.0, "states_at_fermi_level_per_eV_per_atom": 0.45, "unenhanced_sommerfeld_coefficient_mJ_per_K2_per_mol_of_atoms": 1.07, "density_g_per_cm3": 9.75, "volume_Å3_per_atom": 13.34, "magnetic_order": "none", "formation_energy_with_spin_orbit_eV_per_atom": -0.687, "band_gap_with_spin_orbit_eV": 0.0, "states_at_fermi_level_with_spin_orbit_per_eV_per_atom": 0.44, "dimensions_of_bonding": 3, "is_polar": false, "nearest_neighbours_Å": {"Ti–C": 2.14, "Ta–C": 2.18, "Ti–Si": 2.62}, "neighbours": {"Ti": "3 C (2 at 2.14 and 1 at 2.16 Å), 3 Si at 2.62 Å, 1 Ti at 2.95 Å and 8 Ta at 3.00 to 3.14 Å", "Ta1 and Ta2": "3 C at 2.18 to 2.20 Å, 3 Si at 2.67 Å, 4 Ti at 3.00 to 3.14 Å and 5 Ta at 3.05 to 3.14 Å", "Si1": "2 Ti at 2.62 Å and 4 Ta at 2.67 Å", "Si2": "2 Ti at 2.62 Å, 4 Ta at 2.67 Å and 2 Si at 2.96 and 2.98 Å", "C1": "2 Ti at 2.16 Å and 4 Ta at 2.18 Å [CTi₂Ta₄ octahedron]", "C2": "2 Ti at 2.14 Å and 4 Ta (2 at 2.18 and 2 at 2.20 Å) [CTi₂Ta₄ octahedron]"}, "lowest_mixture_of_other_formulas": [{"formula": "Ti2TaC3", "space_group": "Pnma", "share_of_atoms": 0.5, "formation_energy_eV_per_atom": -0.95, "structure_is_from": "Alexandria"}, {"formula": "Ta5Si3", "space_group": "I4/mcm", "share_of_atoms": 0.286, "formation_energy_eV_per_atom": -0.669, "structure_is_from": "the Materials Project"}, {"formula": "TaSi2", "space_group": "P6_422", "share_of_atoms": 0.214, "formation_energy_eV_per_atom": -0.46, "structure_is_from": "the Materials Project"}], "energy_above_that_mixture_meV_per_atom": 77}, "structure": {"cell": {"a": 9.364, "b": 5.43, "c": 12.975, "beta": 103.93}, "sites": [["Ti", "8f", 0.0517, 0.0827, 0.9071], ["Ta", "8f", 0.1157, 0.4151, 0.0972], ["Ta", "8f", 0.2184, 0.4171, 0.4027], ["Si", "4e", 0, 0.6004, 0.25], ["Si", "8f", 0.1583, 0.0757, 0.2502], ["C", "4c", 0.25, 0.25, 0], ["C", "8f", 0.0828, 0.2482, 0.5]], "relaxed_in": "r²SCAN", "before_relaxation": {"source": "a calculated one from the Open Quantum Materials Database", "space_group": "C2/c", "cell": {"a": 9.397, "b": 5.419, "c": 13.105, "beta": 103.87}, "sites": [["Ti", "8f", 0.0516, 0.0828, 0.9071], ["Ta", "8f", 0.1154, 0.4145, 0.0966], ["Ta", "8f", 0.2187, 0.4169, 0.4034], ["Si", "4e", 0, 0.599, 0.25], ["Si", "8f", 0.1586, 0.0738, 0.2502], ["C", "4c", 0.25, 0.25, 0], ["C", "8f", 0.0829, 0.2489, 0.5]]}}, "notes_on_the_results": {"notes": ["Through its 3 C, Ti shares edges with 1 Ti and 2 Ta, and corners with 1 Ti (Ti–C–Ti 180°) and 8 Ta. Through its 3 C, each Ta shares edges with 1 Ti and 2 Ta, and corners with 4 Ti and 5 Ta (Ta–C–Ta 91 to 180°). That count leaves out Si.", "No lower state came from starting with parallel or opposed spins."]}, "run_times": {"relaxation_and_ground_state": ["The learned potential PET-MAD, first guess at the structure, which DFT may not use (24 atoms): 10 s on 4 vCPUs (Intel Xeon).", "r²SCAN single point, 11 runs: from 12 s (24 atoms, 36 k-points, spin-polarised) to 46 s (48 atoms, 60 k-points, spin-polarised, light settings) on 16 vCPUs, summing to 4.2 min.", "r²SCAN relaxation, 2 runs (24 atoms): 27 s (288 k-points, 5 steps) and 32 s (144 k-points, 6 steps) on 16 vCPUs.", "r²SCAN single point with band energies (24 atoms, 144 k-points, bands at 219 k-points): 37 s on 16 vCPUs (Intel Xeon).", "r²SCAN single point with density of states (24 atoms, 54 k-points, 432-point k-mesh for the density of states): 15 s on 16 vCPUs (AMD EPYC).", "r²SCAN+SOC single point with density of states (24 atoms, 54 k-points, 432-point k-mesh for the density of states): 76 s on 16 vCPUs (Intel Xeon).", "Together these used 2.0 vCPU-hours."]}}